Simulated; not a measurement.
{"formula": "Mg2V2O7", "space_group": "P2_1/c", "property": "point defect", "of": {"defect": "Co on Mg's site", "site": ["Mg", "4e", 0.1469, 0.1215, 0.4637]}, "method": {"name": "r²SCAN supercell at one k-point, searched from several starting structures in PBEsol, relaxed in VASP, given its energies by single points in our DFT code, corrected for its size, and set against HSE06's band edges", "program": "VASP 6.6.1 for the supercells' structures, with our DFT code for their energies, our DFT code for the band edges and the permittivity, and pydefect 0.10.1 for the correction", "known_error": "Twenty-nine levels of Ti to Cu, nearly all in tetrahedral semiconductors, were 0.2 eV from measured ones on average, but both in gaps of over 3.5 eV were 0.8 too high; formation energies were 0.5 eV off for Schottky and Frenkel pairs, nearly all in halides, and a like calculation of neutral oxygen vacancies was 0.8 eV off. All those tests but the oxygen vacancies' had VASP's energies for the supercells, and not our DFT code's. The cells weren't relaxed again in our DFT code, which would usually change the energies only slightly. A capture's relaxation and emission peak are more sensitive to that."}, "notes": ["Where Co has a partly filled d or f shell, its levels are less sure, since r²SCAN misplaces such a shell.", "The remaining notes are on the crystal's structure and ground state.", "In our tests on thirteen oxides of pentavalent V, the gap in r²SCAN was from 13% narrower than the measured one to 30% wider, and more often wider."], "caution": "Some of these results are doubtful; see the notes after them.", "values": {"host_band_gap_eV": 4.78, "stable_charges": [2, 1, 0, -1], "transition_levels": [{"charges": "+2/+1", "above_valence_band_eV": 0.75, "below_conduction_band_eV": 4.03}, {"charges": "+1/0", "above_valence_band_eV": 2.23, "below_conduction_band_eV": 2.55}, {"charges": "0/-1", "above_valence_band_eV": 4.12, "below_conduction_band_eV": 0.66}], "formation_energy_with_fermi_level_at_valence_band_top_eV": {"+2": -3.01, "+1": -2.26, "0": -0.03, "-1": 4.09}, "formation_energy_with_fermi_level_in_mid_gap_eV": -0.03, "growth_for_these_energies": {"favours_the_defect": "most", "chemical_potentials_from_elements_at_0_K_eV": {"Co": -1.08, "Mg": -4.95}, "in_equilibrium_with": ["solid Co₂V₂O₇ from the Materials Project"]}, "unpaired_electrons": {"+2": 1, "+1": 0, "0": 3, "-1": 2}, "capture_of_a_carrier": {"charge_before": 2, "captures": "electron", "zero_phonon_line_eV": 4.03, "relaxation_energy_eV": 0.52, "mean_phonon_energy_meV": 96, "huang_rhys_factor": null, "classical_barrier_to_nonradiative_capture_eV": null, "emission_peak_if_radiative_eV": 3.51, "emission_width_at_300_K_eV": 0.54}}, "structure": {"cell": {"a": 6.602, "b": 8.388, "c": 9.457, "beta": 100.71}, "sites": [["Mg", "4e", 0.1469, 0.1215, 0.4637], ["Mg", "4e", 0.3077, 0.1105, 0.1811], ["V", "4e", 0.1931, 0.02, 0.8143], ["V", "4e", 0.3595, 0.7419, 0.0308], ["O", "4e", 0.0288, 0.0781, 0.2472], ["O", "4e", 0.149, 0.6216, 0.9956], ["O", "4e", 0.1718, 0.1309, 0.9598], ["O", "4e", 0.2519, 0.1406, 0.6845], ["O", "4e", 0.3226, 0.6278, 0.652], ["O", "4e", 0.3917, 0.6297, 0.3767], ["O", "4e", 0.4295, 0.1307, 0.399]], "relaxed_in": "r²SCAN", "starting_structure": "a measured one from the Crystallography Open Database"}, "ground_state": {"method": "r²SCAN", "program": "our DFT code", "energy_above_hull_meV_per_atom": 0, "magnetic_order": "none"}, "notes_on_the_results": {"notes": ["Charges from +3 to −1 were calculated, in a supercell of 88 atoms whose images lie 10.5 Å apart. There, at one mean-value k-point, away from Γ, VASP relaxed 24 defect structures with PBEsol, and then, with r²SCAN, the best at each charge that the defect held. A relaxation stops, often at its first step in the second functional, once it is predicted to gain under 4 meV more in the first or 8 meV in the second, and that gain is counted. One that runs out of steps may have up to 50 meV left. The size correction (after Kumagai and Oba) uses a static permittivity of 7.2 to 9.2 by axis. Of two sites it is on the one that is lowest at a charge of +1, by 0.43 eV in PBEsol. Its other charges were started only there, and on another site its levels may differ.", "Aligned by the mean electrostatic potential, HSE06's valence-band top lies 0.71 eV below r²SCAN's, and its conduction-band bottom 0.55 eV above r²SCAN's, whose gap is 3.52 eV with the supercell's settings. Unless it is said below, a deep level stays put while those edges move, so its depth changes by that edge's shift.", "The formation energies and levels are from single points in our DFT code with r²SCAN, at the same k-point, on the structures that VASP relaxed: the perfect cell's and the defect's at charges of +3, +2, +1, 0 and −1. The elements' energies are our DFT code's too, as the chemical potentials are. The structures, the spins, the orbitals that decide which states count and the relaxation that follows a capture are VASP's. So are r²SCAN's own gap and band edges above, and the energy by which the perfect crystal traps a carrier, which therefore compares only roughly with the energies here.", "At a charge of +1, it has 6 O at 1.89 to 1.93 Å, where Mg had 6 O at 2.07 Å. At a charge of 0, with three unpaired electrons and 88% of the atoms' spin on one Co, it has 6 O at 2.03 to 2.06 Å, where Mg had 6 O at 2.07 Å. At a charge of +2, with one unpaired electron and 81% of the atoms' spin on one Co, it has 6 O at 1.86 to 1.91 Å, where Mg had 6 O at 2.07 Å. At a charge of −1, with two unpaired electrons and 79% of the atoms' spin on one Co, it has 6 O at 2.02 to 2.06 Å, where Mg had 6 O at 2.07 Å.", "At a charge of +2 the defect can capture an electron from the conduction-band bottom, which frees 4.03 eV. The atoms then move, and give 0.52 eV to phonons, so the emission peaks at 3.51 eV. Of that relaxation, 0.28 eV is the correction for the cell's size, mostly for the ions' polarisation beyond it. The motion and its forces are only those within the cell. By the forces that set off that motion, the phonons' mean energy is 96 meV. That makes the band 0.53 eV wide at half its height in the cold, and 0.54 eV at 300 K. The classical barrier to capture and the Huang–Rhys factor are too sensitive to the small forces that were left on the initial structure to be given. Any error in HSE06's gap passes into these energies. Stiff modes rule the phonons' mean energy, so a Huang–Rhys factor made from it would be a lower bound. This isn't the light of a transition within Co's own d or f shells, which wasn't calculated. The electron is taken from its band's edge, though by this method it first traps itself in this crystal, by 0.86 eV, which would lower the zero-phonon line by as much. In our tests in GaN, this method's emission peaks were 0.15 to 0.9 eV too low.", "These numbers aren't settled, and are only for information. With the Fermi level at the valence-band top, the formation energy came out at −1.19 eV at a charge of +3.", "O₂ is taken as no richer than at 1000 K and 1 bar, and all else is at 0 K. With the Fermi level less than 2.26 eV above the valence-band top, or less than 0.69 eV below the conduction-band bottom, its energy is below zero, so it would form until it had pushed the Fermi level back. When neutral it costs about nothing, so it mixes freely with the host.", "By this method, the last electron at a charge of −1 is bound hardly more deeply, if at all, than one that traps itself in the perfect crystal, which gains 0.86 eV with its self-interaction avoided. So it may belong or pass to the host, and that charge may not be stable. By this method, the last hole at a charge of +2 is bound hardly more deeply, if at all, than one that traps itself in the perfect crystal, which gains 0.53 eV with its self-interaction avoided. So it may belong or pass to the host, and that charge may not be stable. Only the nearest neighbours are listed, so longer bonds may be left out. In such a compound of V, HSE06's gap may be too wide as well as too narrow, and the levels' depths err with it. The edges' error also passes into the formation energies of charged states, and of those with a shallow or localised carrier."]}, "run_times": {"this_property": ["Our DFT code, r²SCAN single point (44 atoms, 24 k-points): 8 s on 16 vCPUs (AMD EPYC).", "Our DFT code, HSE06 single point with band energies (44 atoms, 12 k-points, bands at 3 k-points): 3.8 min on 16 vCPUs (AMD EPYC).", "Our DFT code, r²SCAN single point with band energies (44 atoms, 36 k-points, bands at 4 k-points): 12 s on 16 vCPUs (AMD EPYC).", "Our DFT code, r²SCAN DFPT Γ-point phonons, permittivity and Born charges with their ground state (44 atoms, 24 k-points, further k-points of its own for the field's response): 3.5 min on 16 vCPUs (AMD EPYC).", "pydefect, finite-size charge corrections, 30 runs: 2 to 5 s each on 4 vCPUs, summing to 67 s.", "Our DFT code, r²SCAN single point, 6 runs (88 atoms, 1 k-point): from 28 s (charged cell) to 3.3 min (spin-polarised) on 4 vCPUs (Intel Xeon), summing to 9.6 min.", "Its runs, timed or not, include those on the perfect crystal, and any on an element, but not those behind its hull of competing phases."]}}